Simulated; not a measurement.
{"formula": "Ba2Si", "space_group": "Pnma", "property": "point defect", "of": {"defect": "V on Ba's site", "site": ["Ba", "4c", 0.1464, 0.25, 0.5835]}, "method": {"name": "HSE06 supercell at one k-point, with the atoms held where r²SCAN left them after a search in PBEsol, and corrected for its size", "program": "VASP 6.6.1, with our DFT code for the band gap and the permittivities, our DFT code for the step to the valence-band top, and pydefect 0.10.1 for the correction", "known_error": "Twelve levels of V to Ni in five semiconductors, none an oxide or halide, lay 0.2 eV too near the valence band on average and up to 0.75. Any check of this hybrid's levels against measurement, here or in the notes, used r²SCAN's step from the supercell's highest filled level to the valence-band top. None was repeated with the hybrid's own step, which is used here. That step is calculated in our DFT code, and is taken to be the same in VASP."}, "notes": ["Where V has a partly filled d or f shell, its levels are less sure, since its structures and spins come from semilocal functionals, and a hybrid too can misplace such a shell.", "Only the nearest neighbours are listed, so longer bonds may be left out."], "caution": "Some of these results are doubtful; see the notes after them.", "structure": {"cell": {"a": 8.465, "b": 5.411, "c": 10.121}, "sites": [["Ba", "4c", 0.0189, 0.25, 0.1715], ["Ba", "4c", 0.1464, 0.25, 0.5835], ["Si", "4c", 0.2492, 0.25, 0.9003]], "relaxed_in": "r²SCAN", "starting_structure": "a calculated one from the Materials Project"}, "values": {"host_band_gap_eV": 0.3, "stable_charges": [0], "transition_levels": []}, "ground_state": {"method": "r²SCAN", "program": "our DFT code", "energy_above_hull_meV_per_atom": 0, "magnetic_order": "none"}, "notes_on_the_results": {"notes": ["Charges from +3 to −1 were calculated, in a supercell of 48 atoms whose images lie 13.2 Å apart. There, at one mean-value k-point, away from Γ, VASP relaxed 29 defect structures with PBEsol, and then, with r²SCAN, the best at each charge that the defect held. A relaxation stops, often at its first step in the second functional, once it is predicted to gain under 4 meV more in the first or 8 meV in the second, and that gain is counted. One that runs out of steps may have up to 50 meV left. The size correction (after Kumagai and Oba) uses a static permittivity of 26 to 39 by axis, from our DFT code's perturbation theory with r²SCAN. That functional gives this crystal a direct gap of only 0.16 eV, so the permittivity is a rough one, from a coarse k-mesh that avoids the points of high symmetry. Of two sites it is on the one that is lowest at a charge of +3, by 1.30 eV in PBEsol. Its other charges were started only there, and on another site its levels may differ.", "VASP then ran HSE06 on five of the defect's structures and on the perfect cell, with the atoms held. Those are the states that were stable in r²SCAN or might become so, with any other spin that lay lowest in PBEsol but that neither of the two could hold, and the hybrid hasn't tested any other charge. The valence-band top is the perfect cell's highest level, moved by HSE06's own step from its k-point to the true top, and the gap of 0.3 eV is HSE06's by our DFT code. The step from the perfect cell's highest filled level to the valence-band top is 0.38 eV, by two HSE06 runs in our DFT code on r²SCAN's structures: the perfect supercell at its one k-point, and the crystal's own cell on a k-mesh. Having only one k-point shifts that level, usually downwards through the exact exchange, and counting the step from it cancels that error.", "The defect is neutral at every Fermi level, with no level found in the gap. No positive state was found to be stable in the gap (though the crossing (+1/0) lies only 0.04 eV inside the valence band). No negative state was found to be stable in the gap (though the crossing (0/−1) lies only 0.16 eV inside the conduction band).", "Counting from the valence-band top, the study from r²SCAN's energies, in the same gap, has (+3/+2) at 0.03 eV; (+2/+1) at 0.08 eV; (+1/0) at 0.22 eV.", "At a charge of 0, with three unpaired electrons and 93% of the atoms' spin on one V, it has 4 Si at 2.81 to 3.19 Å and 6 Ba at 3.67 to 3.89 Å, where Ba had 4 Si at 3.32 to 3.40 Å and 6 Ba at 3.93 to 4.04 Å, and lies 0.3 Å off the site.", "The remaining notes are on the crystal's structure and ground state.", "In r²SCAN, a gap as narrow as this crystal's is often half the real one, or less."]}, "run_times": {"this_property": ["Our DFT code, r²SCAN single point, 2 runs (12 atoms): 10 s (24 k-points) and 18 s (90 k-points) on 4 vCPUs (Intel Xeon).", "Our DFT code, HSE06 single point with band energies, 2 runs (12 atoms, 32 k-points): 69 s (bands at 2 k-points) and 92 s (bands at 4 k-points) on 32 vCPUs (Intel Xeon).", "Our DFT code, r²SCAN single point with band energies (12 atoms, 54 k-points, bands at 4 k-points): 15 s on 4 vCPUs (Intel Xeon).", "Our DFT code, r²SCAN DFPT permittivity and Born charges with their ground state (12 atoms, 24 k-points): 3.1 min on 16 vCPUs (Intel Xeon).", "Our DFT code, r²SCAN DFPT Γ-point phonons with their ground state (12 atoms, 24 k-points): 5.2 min on 16 vCPUs (Intel Xeon).", "pydefect, finite-size charge corrections, 34 runs: 1 to 3 s each on 4 vCPUs, summing to 75 s.", "Our DFT code, HSE06 single point of the perfect supercell for the step to the valence-band top (48 atoms, 1 k-point): 48 s on 16 vCPUs (Intel Xeon).", "Our DFT code, HSE06 single point with band edges for the step to the valence-band top (12 atoms, 45 k-points): 67 s on 16 vCPUs (Intel Xeon).", "Its runs, timed or not, include those on the perfect crystal, and the semilocal search for the defect's structures."]}}